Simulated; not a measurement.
{"formula": "W2MoSe2S4", "space_group": "P-6m2", "property": "a calculation that gave no result", "of": {"calculation": "the study of a defect in HSE06", "settings": {"put": "Re", "on": "Mo"}}, "method": {"name": "the study of a defect in HSE06, for the crystal as relaxed in r²SCAN+rVV10", "program": "VASP 6.6.1"}, "notes": ["The remaining notes are on the crystal's structure and ground state.", "The gap in r²SCAN+rVV10 is typically 20 to 30% too narrow, by our tests."], "structure": {"cell": {"a": 3.21, "c": 19.655}, "sites": [["W", "2g", 0, 0, 0.327], ["Mo", "1c", "1/3", "2/3", 0], ["Se", "2g", 0, 0, 0.086], ["S", "2h", "1/3", "2/3", 0.2481], ["S", "2h", "1/3", "2/3", 0.4058]], "relaxed_in": "r²SCAN+rVV10", "starting_structure": "a calculated one from the Alexandria database"}, "ground_state": {"method": "r²SCAN+rVV10", "program": "our DFT code", "energy_above_hull_meV_per_atom": 20, "magnetic_order": "none"}, "notes_on_the_results": {"notes": ["Not enough of the hybrid's runs finished soundly to give an energy."]}, "run_times": {"this_calculation": ["Our DFT code, r²SCAN single point, 2 runs (9 atoms): 16 s (98 k-points) and 18 s (288 k-points) on 4 vCPUs (AMD EPYC).", "Our DFT code, r²SCAN single point with band energies, 3 runs (9 atoms, 98 k-points): from 13 s (bands at 28 k-points) to 22 s (bands at 67 k-points) on 4 vCPUs (AMD EPYC), summing to 48 s.", "Our DFT code, HSE06 single point with band energies (9 atoms, 162 k-points, bands at 1 k-point): 62 s on 16 vCPUs (Intel Xeon).", "Our DFT code, r²SCAN single point with band energies (9 atoms, 162 k-points, bands at 4 k-points): 8 s on 4 vCPUs (Intel Xeon).", "Our DFT code, r²SCAN DFPT Γ-point phonons, permittivity and Born charges with their ground state (9 atoms, 200 k-points, further k-points of its own for the field's response): 52 s on 16 vCPUs (Intel Xeon).", "pydefect, finite-size charge corrections, 16 runs: 2 to 4 s each on 4 vCPUs (AMD EPYC), summing to 54 s."]}}